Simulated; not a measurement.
{"formula": "SrCa3Si4", "space_group": "Pmm2", "property": "optical response and colour of a metal", "method": {"name": "r²SCAN", "program": "dft", "known_error": "In our tests on 21 metals, its reflectance near 633 nm missed the measured one by 4 percentage points in the median, but by 19 to 28 in copper, TiN and AuAl₂, and in an earlier test by 38 in VN."}, "notes": ["The spectrum is that of independent particles, without local fields or spin–orbit coupling. The free electrons' damping isn't calculated, but taken as 0.1 eV. The transitions between bands are smeared by 0.1 eV, and their lifetimes, which would smooth peaks and dips, are left out.", "A reflectance is a flat surface's at normal incidence, and the colour is that of its mirror reflection in daylight. They and ε are means over polarisations. The film is free-standing and has that mean ε, and the sunlight is AM1.5G. The sphere is far smaller than the wavelength, and a value for a range is a mean over photon energy. The dip is the lowest clear local minimum from 390 to 750 nm, and its place is only rough.", "The lowest plasmon is taken as the first energy at which ε₁ rises through zero with an ε₂ under 2, or under 5 if that zero is sharp. The strongest peak of energy loss can lie far higher. Over 8 eV ε₁ often grazes zero, so the plasmon can be many eV wide, and another zero could have counted. Its energy hasn't been tested against measurement."], "structure": {"cell": {"a": 3.937, "b": 4.607, "c": 10.913}, "sites": [["Sr", "1a", 0, 0, 0], ["Ca", "1b", 0, 0.5, 0.4987], ["Ca", "1c", 0.5, 0, 0.7174], ["Ca", "1d", 0.5, 0.5, 0.2286], ["Si", "1a", 0, 0, 0.2967], ["Si", "1b", 0, 0.5, 0.7834], ["Si", "1c", 0.5, 0, 0.431], ["Si", "1d", 0.5, 0.5, 0.9166]], "relaxed_in": "r²SCAN", "starting_structure": "a calculated one from the Materials Project"}, "values": {"unscreened_plasma_energy_of_free_electrons_eV": 2.47, "least_unscreened_plasma_energy_over_polarisations_eV": 1.61, "polarisation_of_plasmon_and_onset": "along a", "lowest_plasmon_eV": 12.72, "interband_onset_eV": null, "reflectance_percent": {"450 nm": 40, "550 nm": 40, "633 nm": 35, "650 nm": 34}, "permittivity_at_633_nm": {"ε1": 13, "ε2": 7.3}, "dip_in_reflectance": {"wavelength_nm": 420, "reflectance_percent": 38}, "interband_ε2": {"0.5 eV": 8.1, "0.75 eV": 7.4, "1 eV": 9.5, "1.25 eV": 8.3, "1.5 eV": 5.9, "2 eV": 8.0, "3 eV": 11, "5 eV": 6.9}, "colour_CIELAB": {"L*": 69, "a*": -5, "b*": -2, "C*": 5}, "sunlight_absorbed_by_an_opaque_piece_percent": 63, "daylight_through_a_10_nm_film_percent": 33, "width_of_hyperbolic_range_eV": 0.0, "absorption_of_a_small_sphere_in_water_um2_per_um3": {"400 to 700 nm": 10, "700 to 1350 nm": 6.7}, "mean_interband_ε2_from_800_to_2500_nm": 7.9}, "ground_state": {"method": "r²SCAN", "program": "dft", "energy_above_hull_meV_per_atom": 10, "magnetic_order": "none"}, "notes_on_the_results": {"notes": ["The free electrons' plasma energy is 2.47 eV (3.1 along a, 2.5 along b and 1.6 along c). The plasmon is given for light polarised along a, where the crystal conducts best. That polarisation's ε₁ first rises through zero at 0.83 eV, but with an ε₂ of 8.3 that is too damped to count as a plasmon. The lowest zero that is sharp, or has little loss, is the plasmon at 12.72 eV.", "Up to 8 eV, the mean ε₂ of the transitions between bands has local peaks of 10 at 1.1 eV, 15 at 2.5 eV and 15 at 3.4 eV. For light polarised along a, the ε₂ of the transitions between bands is already over 1 at 0.3 eV, the lowest energy that is looked at, so no onset is given. A clear window, in which it stays under 1 just above the plasmon, is looked for only where the plasmon lies under 5 eV.", "At 633 nm, by axis, ε is 18 + 11i along a, 7.1 + 3.8i along b and 14 + 7.1i along c. Depending on the polarisation, it reflects 43% along a, 25% along b and 37% along c, a contrast of 18 points.", "Between 0.5 and 5 eV, a small sphere of it in water absorbs with its most prominent peak at 1.47 eV, where its cross-section for each volume is 8.3 μm² per μm³ and ε is 1.5 + 6.6i for the polarisation that absorbs most. By 5 eV that cross-section has risen further, to 76. The sphere's plasmon needs ε₁ near −3.5 and a small ε₂.", "From 3.40 eV to 4.61 eV, ε₁ is negative for one polarisation and positive for another, and that is the widest of several such stretches. But to count as hyperbolic it has to be larger in size than ε₂ in both, and no such range is 0.05 eV wide. Within that stretch it comes nearest at 4.28 eV, where ε is −5.0 + 10i along a, 3.7 + 9.3i along b and −2.5 + 11i along c."]}, "run_times": {"this_property": ["r²SCAN single point with independent-particle optics (8 atoms, 294 k-points, 147-point k-mesh for the optics, 105 bands, k·p interpolation between the k-points): 78 s on 4 vCPUs (AMD EPYC)."]}}